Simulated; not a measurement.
{"formula": "MgAl2B28", "space_group": "Cm", "property": "relaxed structure and formation energy", "method": {"name": "r²SCAN", "program": "dft", "known_error": "On alloys and other crystals with few anions or none in our tests, it missed measured formation enthalpies by 0.05 eV per atom and volumes by 1.5% on average. Its competing phases and elements may have used any of our builds. Put on one zero, their energies agreed within 0.13 meV per atom in nine of ten, but about one magnetic run in fifty ended in another state."}, "notes": ["A learned potential took the relaxation's first steps, and DFT finished it. No distortion of lower symmetry was looked for, except any that an order of spins or orbitals brings, so the crystal may be unstable against one.", "The hull is built from a list of measured and predicted phases of these elements, in the same method. Most of those were relaxed by a learned potential and then loosely by DFT, which in a few left the potential's cell as it was.", "A label such as Al1 counts that element's sites, in the structure's order.", "The formation energy is relative to hcp Mg, fcc Al and α-rhombohedral B.", "The relaxed crystal is itself among the listed phases, one from the Materials Project."], "caution": "Some of these results are doubtful; see the notes after them.", "structure": {"cell": {"a": 9.918, "b": 10.233, "c": 5.872, "beta": 125.71}, "sites": [["Mg", "2a", -0.0014, 0, -0.0022], ["Al", "2a", 0.2778, 0, 0.8629], ["Al", "2a", 0.6148, 0, 0.7989], ["B", "4b", 0.0289, 0.1848, 0.6207], ["B", "4b", 0.0305, 0.1851, 0.3125], ["B", "4b", 0.0442, 0.3356, 0.4803], ["B", "4b", 0.1902, 0.3383, 0.1341], ["B", "4b", 0.2024, 0.1873, 0.298], ["B", "4b", 0.2031, 0.1881, 0.9866], ["B", "4b", 0.2441, 0.403, 0.6787], ["B", "4b", 0.3183, 0.3324, 0.5075], ["B", "4b", 0.3201, 0.3302, 0.0101], ["B", "4b", 0.3422, 0.0852, 0.2818], ["B", "4b", 0.3903, 0.417, 0.3297], ["B", "4b", 0.4104, 0.172, 0.5983], ["B", "4b", 0.4171, 0.1737, 0.1087], ["B", "4b", 0.4847, 0.0996, 0.9223]], "relaxed_in": "r²SCAN", "before_relaxation": {"source": "a calculated one from the Alexandria database", "space_group": "Cm", "cell": {"a": 9.933, "b": 10.253, "c": 5.888, "beta": 125.78}, "sites": [["Mg", "2a", 0, 0, 0], ["Al", "2a", 0.2733, 0, 0.8525], ["Al", "2a", 0.6144, 0, 0.7985], ["B", "4b", 0.0292, 0.1847, 0.6211], ["B", "4b", 0.0307, 0.1851, 0.313], ["B", "4b", 0.0445, 0.3355, 0.4805], ["B", "4b", 0.1897, 0.3382, 0.1339], ["B", "4b", 0.2024, 0.1874, 0.2979], ["B", "4b", 0.203, 0.1883, 0.9868], ["B", "4b", 0.2448, 0.403, 0.6796], ["B", "4b", 0.3182, 0.3324, 0.5073], ["B", "4b", 0.3201, 0.33, 0.0101], ["B", "4b", 0.3424, 0.0851, 0.2819], ["B", "4b", 0.3899, 0.4169, 0.3295], ["B", "4b", 0.4104, 0.1722, 0.5983], ["B", "4b", 0.4171, 0.1734, 0.1087], ["B", "4b", 0.4838, 0.0996, 0.9216]]}}, "values": {"formation_energy_eV_per_atom": -0.09, "energy_above_hull_meV_per_atom": 22, "cohesive_energy_eV_per_atom": 5.97, "band_gap_eV": 0.61, "gap_is_direct": false, "least_direct_gap_eV": 1.13, "density_g_per_cm3": 2.61, "volume_Å3_per_atom": 7.81, "magnetic_order": "none", "dimensions_of_bonding": 3, "is_polar": true, "nearest_neighbours_Å": {"B–B": 1.7, "Al–B": 2.05, "Mg–B": 2.31}, "neighbours": {"Mg": "16 B at 2.31 to 2.92 Å [2 more B at 3.06 Å]", "Al1": "10 B (8 at 2.13 to 2.33 and 2 at 2.76 Å) [2 more B at 3.10 Å]", "Al2": "12 B at 2.05 to 2.41 Å [4 more B at 2.78 to 2.82 Å]", "B1": "6 B at 1.78 to 1.83 Å and 1 Al at 2.76 Å", "B2 and B5": "6 B at 1.76 to 1.84 Å and 1 Mg at 2.53 to 2.59 Å", "B3, B4, B12 and B13": "6 B at 1.75 to 1.83 Å and 1 Al at 2.20 to 2.41 Å", "B6 and B10": "6 B at 1.74 to 1.83 Å, 1 Al at 2.32 to 2.33 Å and 1 Mg at 2.82 to 2.92 Å", "B7": "4 B at 1.71 to 1.98 Å, 1 Al at 2.05 Å and 1 Mg at 2.31 Å", "B8": "6 B at 1.71 to 1.84 Å and 1 Mg at 2.90 Å", "B9": "6 B (1 at 1.78, 2 at 1.79 and 3 at 1.81 Å), 1 Al at 2.40 Å and 1 Mg at 2.51 Å", "B11": "6 B at 1.70 to 1.81 Å", "B14": "4 B (2 at 1.75, 1 at 1.77 and 1 at 2.04 Å) and 2 Al at 2.08 and 2.13 Å"}, "shortest_distances_of_other_pairs_Å": {"Mg–Al": 3.27, "Al–Al": 3.57}, "lowest_mixture_of_other_formulas": [{"formula": "Al3B28", "space_group": "P1", "share_of_atoms": 0.667, "formation_energy_eV_per_atom": -0.039, "structure_is_by_analogy": true}, {"formula": "Mg2B25", "space_group": "P-4n2", "share_of_atoms": 0.185, "formation_energy_eV_per_atom": -0.1, "structure_is_by_analogy": true}, {"formula": "MgB7", "space_group": "Imma", "share_of_atoms": 0.149, "formation_energy_eV_per_atom": -0.16, "structure_is_from": "the Materials Project"}], "energy_above_that_mixture_meV_per_atom": -22}, "measured": ["Measured on Mg0.5AlB14 (alloy, MgAlB14 type, orthorhombic, Imma): density 2.6 g/cm³."], "notes_on_the_results": {"notes": ["With a gap as narrow as this crystal's, r²SCAN can put the wrong valley lowest, as it does in Ge.", "The crystal lies 22 meV per atom above another structure of this formula, one from the Materials Project in space group P1. That structure has a formation energy of −0.112 eV per atom and 7.8 Å³ per atom, and is listed with 62 atoms in its primitive cell. On its own mesh of k-points, that structure's gap is 1.0 eV in r²SCAN.", "No moments survive from a start with parallel spins.", "The band gap is indirect, from a point near k = (0.26, 1, −0.13) to a point near k = (0.74, 0, −0.41). The least direct gap lies at a point near k = (1.01, 0, −0.43). Here k is in the reciprocal axes of the conventional cell.", "At its size, the gap in r²SCAN is typically 20 to 40% too narrow, by our tests, and can be under half the real one."]}, "run_times": {"relaxation_and_ground_state": ["The learned potential PET-MAD, first guess at the structure, which DFT may not use (31 atoms): 14 s on 4 vCPUs (AMD EPYC).", "r²SCAN single point, 2 runs (31 atoms): 11 s (45 k-points, spin-polarised) and 14 s (168 k-points) on 16 vCPUs (AMD EPYC).", "r²SCAN relaxation (31 atoms, 75 k-points, 7 steps): 13 s on 16 vCPUs (AMD EPYC).", "r²SCAN single point with band energies, 4 runs (31 atoms, 100 k-points): from 9 s (bands at 10 k-points) to 22 s (bands at 195 k-points) on 16 vCPUs (AMD EPYC), summing to 57 s.", "Together these used 26 vCPU-minutes."]}}